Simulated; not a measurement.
{"formula": "LiVCl3", "space_group": "C2/m", "property": "electric field gradients and quadrupole couplings", "method": {"name": "r²SCAN+U (U = 1 eV on V)", "program": "dft", "known_error": "In our tests on 74 crystals, none a known magnet or with a U, 83 quadrupole couplings lay typically 10% from the measured ones, but small ones can be far off, and in four salts with nearly degenerate d orbitals Fe's Mössbauer splittings were mostly 1.6 to 3 times too large."}, "notes": ["The gradients are for atoms at rest. Vzz is the tensor's principal value of largest size. A coupling is the size of eQVzz/h, for the isotope's tabulated quadrupole moment Q (Stone, IAEA, INDC(NDS)-0833, 2021). A site's number counts its element's sites in the structure's order.", "The gradients are those of the magnetic state, whose order, uneven filling of the orbitals or slight distortion can give a site a gradient or an asymmetry that the structure's symmetry forbids. Where it makes a site's atoms differ, the largest is given. An NQR line leaves out the hyperfine field of that order, which would split it.", "The remaining notes are on the crystal's structure and ground state.", "In our tests on five chlorides and bromides, the gap in r²SCAN with a U was up to 1.5 eV too narrow.", "r²SCAN+U can choose the wrong magnetic order, or give one to a crystal that really has none."], "structure": {"cell": {"a": 6.422, "b": 11.018, "c": 6.511, "beta": 112.88}, "sites": [["Li", "4i", 0.1458, 0, 0.3456], ["V", "4g", 0, 0.3312, 0], ["Cl", "4i", 0.2579, 0, 0.7552], ["Cl", "8j", 0.2305, 0.3238, 0.7675]], "relaxed_in": "r²SCAN+U (U = 1 eV on V)", "starting_structure": "a calculated one from the Alexandria database"}, "values": {"sites": {"Li": {"Vzz_1e21_V_per_m2": -0.051, "asymmetry": 0.79, "isotope": "7Li", "quadrupole_coupling_size_MHz": 0.05, "highest_NQR_line_MHz": 0.027}, "V": {"Vzz_1e21_V_per_m2": -0.77, "asymmetry": 0.16, "isotope": "51V", "quadrupole_coupling_size_MHz": 0.967, "highest_NQR_line_MHz": 0.207}, "Cl1": {"Vzz_1e21_V_per_m2": -5.2, "asymmetry": 0.54, "Vzz_axis": "at 47° to its shortest bond (to Li)", "isotope": "35Cl", "quadrupole_coupling_size_MHz": 10.3, "highest_NQR_line_MHz": 5.39}, "Cl2": {"Vzz_1e21_V_per_m2": -7.11, "asymmetry": 0.09, "Vzz_axis": "at 64° to its shortest bond (to Li)", "isotope": "35Cl", "quadrupole_coupling_size_MHz": 14.0, "highest_NQR_line_MHz": 7.03}}}, "ground_state": {"method": "r²SCAN+U", "program": "dft", "energy_above_hull_meV_per_atom": 23, "magnetic_order": "antiferromagnetic"}, "notes_on_the_results": {"notes": ["By Löwdin's projections, Cl1's p orbital along the axis of Vzz holds 1.94 electrons, and the two across it 1.85 each on average; Cl2's p orbital along the axis of Vzz holds 1.95 electrons, and the two across it 1.84 each on average. These counts move charge from anions to cations, so they compare only between sites with like neighbours, and to about 0.03 electron. In our tests an imbalance of under 0.2 electron followed the gradient poorly."]}, "run_times": {"this_property": ["r²SCAN+U single point with electric field gradients (10 atoms, 192 k-points, spin-polarised): 35 s on 16 vCPUs (Intel Xeon).", "r²SCAN+U single point (10 atoms, 192 k-points, spin-polarised): 26 s on 16 vCPUs (Intel Xeon).", "Together these used 16 vCPU-minutes."]}}